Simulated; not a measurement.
{"series": "Ions by the loss of X from Si(GeH3)X3, in the gas", "what_changes": "the ligand X", "about": "These values are gathered from the members' own records, and the series may have further members that aren't given here. A pair of members is compared in the methods that have both. The methods disagree on it if two put it in opposite orders, each by more than any stated margin, and it's otherwise too close to tell if one is within that margin. Signs are counted likewise. A percentage is null where the mean size is within the margin. Agreement between methods doesn't show that they're right.", "quantities": [{"quantity": "the threshold at 0 K of dissociative attachment, with the electron on what is lost, in eV", "methods_and_checks": ["A threshold is the least energy that an electron has to bring for the parts at rest, with no barrier or resonance calculated, and a negative one means that the step gives out energy. Single points in PySCF, in a triple-zeta basis with diffuse functions (quadruple zeta for CCSD(T)), on ωB97X-D3(BJ) structures, with a shared spin–orbit shift and, unless the value is vertical, zero-point energy. A member may never have been made. Each ion has the lowest form that any start reached. Other isomers weren't searched for, and may lie lower. Thresholds of attachment aren't checked against measurements."], "members": [{"member": "e⁻ + Si(GeH3)F3 → Si(GeH3)F2 + F⁻ (X = F)", "ωB97M-V": 3.47, "PBE0-D3(BJ)": 3.32, "r²SCAN-D4": 3.37, "B2GP-PLYP-D3(BJ)": 3.4, "CCSD(T)": 3.54}, {"member": "e⁻ + Si(GeH3)Cl3 → Si(GeH3)Cl2 + Cl⁻ (X = Cl)", "ωB97M-V": 1.07, "PBE0-D3(BJ)": 0.97, "r²SCAN-D4": 0.91, "B2GP-PLYP-D3(BJ)": 1.02, "CCSD(T)": 1.08}, {"member": "e⁻ + Si(GeH3)(NMe2)3 → Si(GeH3)(NMe2)2 + NMe2⁻ (X = NMe2, dimethylamido)", "ωB97M-V": 3.58, "PBE0-D3(BJ)": 3.36, "r²SCAN-D4": 3.19, "B2GP-PLYP-D3(BJ)": 3.52}, {"member": "e⁻ + Si(GeH3)(OMe)3 → Si(GeH3)(OMe)2 + OCH3⁻ (X = OMe, methoxo)", "ωB97M-V": 3.59, "PBE0-D3(BJ)": 3.37, "r²SCAN-D4": 3.32, "B2GP-PLYP-D3(BJ)": 3.55}], "agreement": {"margin": 0.05, "all methods": {"on_each_member's_sign": {"agree": 4, "disagree": 0}, "on_each_pair's_order": {"agree": 3, "disagree": 1, "too_close_to_tell": 2}}, "PBE0-D3(BJ) against ωB97M-V": {"on_each_member's_sign": {"agree": 4, "disagree": 0}, "on_each_pair's_order": {"agree": 3, "disagree": 0, "too_close_to_tell": 3}, "mean_difference": -0.173, "mean_absolute_difference_as_percent_of_the_mean_size": 5.9, "mean_absolute_difference_in_changes_between_members_as_percent_of_their_mean_size": 5.6}, "r²SCAN-D4 against ωB97M-V": {"on_each_member's_sign": {"agree": 4, "disagree": 0}, "on_each_pair's_order": {"agree": 3, "disagree": 1, "too_close_to_tell": 2}, "mean_difference": -0.23, "mean_absolute_difference_as_percent_of_the_mean_size": 7.9, "mean_absolute_difference_in_changes_between_members_as_percent_of_their_mean_size": 12.8}, "B2GP-PLYP-D3(BJ) against ωB97M-V": {"on_each_member's_sign": {"agree": 4, "disagree": 0}, "on_each_pair's_order": {"agree": 5, "disagree": 0, "too_close_to_tell": 1}, "mean_difference": -0.055, "mean_absolute_difference_as_percent_of_the_mean_size": 1.9, "mean_absolute_difference_in_changes_between_members_as_percent_of_their_mean_size": 1.3}, "CCSD(T) against ωB97M-V": {"on_each_member's_sign": {"agree": 2, "disagree": 0}, "on_each_pair's_order": {"agree": 1, "disagree": 0}, "mean_difference": 0.04, "mean_absolute_difference_as_percent_of_the_mean_size": 1.8, "mean_absolute_difference_in_changes_between_members_as_percent_of_their_mean_size": 2.5}}}, {"quantity": "the threshold at 0 K of dissociative ionisation, in eV", "methods_and_checks": ["A threshold is the least energy that an electron has to bring for the parts at rest, with no barrier or resonance calculated, and a negative one means that the step gives out energy. Single points in PySCF, in a triple-zeta basis with diffuse functions (quadruple zeta for CCSD(T)), on ωB97X-D3(BJ) structures, with a shared spin–orbit shift and, unless the value is vertical, zero-point energy. A member may never have been made. Each ion has the lowest form that any start reached. Other isomers weren't searched for, and may lie lower. The check that follows covers only the members that are marked as within it. On 16 measured thresholds of dissociative ionisation (of halomethanes, three hydrides and three carbonyls), ωB97M-V is off by a mean of 0.25 eV (2.1%), which passes the limit of 3% that was set beforehand, as do its trends."], "members": [{"member": "e⁻ + Si(GeH3)F3 → Si(GeH3)F2⁺ + F + 2 e⁻ (X = F)", "ωB97M-V": 14.11, "PBE0-D3(BJ)": 14.07, "r²SCAN-D4": 14.25, "B2GP-PLYP-D3(BJ)": 14.15, "CCSD(T)": 14.3}, {"member": "e⁻ + Si(GeH3)Cl3 → Si(GeH3)Cl2⁺ + Cl + 2 e⁻ (X = Cl)", "ωB97M-V": 11.77, "PBE0-D3(BJ)": 11.79, "r²SCAN-D4": 11.84, "B2GP-PLYP-D3(BJ)": 11.72, "CCSD(T)": 11.82}, {"member": "e⁻ + Si(GeH3)(NMe2)3 → Si(GeH3)(NMe2)2⁺ + NMe2 + 2 e⁻ (X = NMe2, dimethylamido)", "ωB97M-V": 9.27, "PBE0-D3(BJ)": 9.15, "r²SCAN-D4": 9.02, "B2GP-PLYP-D3(BJ)": 9.21}, {"member": "e⁻ + Si(GeH3)(OMe)3 → Si(GeH3)(OMe)2⁺ + OCH3 + 2 e⁻ (X = OMe, methoxo)", "ωB97M-V": 10.91, "PBE0-D3(BJ)": 10.79, "r²SCAN-D4": 10.82, "B2GP-PLYP-D3(BJ)": 10.93}], "agreement": {"margin": 0.05, "all methods": {"on_each_member's_sign": {"agree": 4, "disagree": 0}, "on_each_pair's_order": {"agree": 6, "disagree": 0}}, "PBE0-D3(BJ) against ωB97M-V": {"on_each_member's_sign": {"agree": 4, "disagree": 0}, "on_each_pair's_order": {"agree": 6, "disagree": 0}, "mean_difference": -0.065, "mean_absolute_difference_as_percent_of_the_mean_size": 0.7, "mean_absolute_difference_in_changes_between_members_as_percent_of_their_mean_size": 3.3}, "r²SCAN-D4 against ωB97M-V": {"on_each_member's_sign": {"agree": 4, "disagree": 0}, "on_each_pair's_order": {"agree": 6, "disagree": 0}, "mean_difference": -0.0325, "mean_absolute_difference_as_percent_of_the_mean_size": 1.2, "mean_absolute_difference_in_changes_between_members_as_percent_of_their_mean_size": 8.6}, "B2GP-PLYP-D3(BJ) against ωB97M-V": {"on_each_member's_sign": {"agree": 4, "disagree": 0}, "on_each_pair's_order": {"agree": 6, "disagree": 0}, "mean_difference": -0.0125, "mean_absolute_difference_as_percent_of_the_mean_size": 0.4, "mean_absolute_difference_in_changes_between_members_as_percent_of_their_mean_size": 2.4}, "CCSD(T) against ωB97M-V": {"on_each_member's_sign": {"agree": 2, "disagree": 0}, "on_each_pair's_order": {"agree": 1, "disagree": 0}, "mean_difference": 0.12, "mean_absolute_difference_as_percent_of_the_mean_size": 0.9, "mean_absolute_difference_in_changes_between_members_as_percent_of_their_mean_size": 6.0}}}, {"quantity": "the threshold at 0 K of dissociative attachment, with the electron on what remains, in eV", "methods_and_checks": ["A threshold is the least energy that an electron has to bring for the parts at rest, with no barrier or resonance calculated, and a negative one means that the step gives out energy. Single points in PySCF, in a triple-zeta basis with diffuse functions (quadruple zeta for CCSD(T)), on ωB97X-D3(BJ) structures, with a shared spin–orbit shift and, unless the value is vertical, zero-point energy. A member may never have been made. Each ion has the lowest form that any start reached. Other isomers weren't searched for, and may lie lower. Thresholds of attachment aren't checked against measurements."], "members": [{"member": "e⁻ + Si(GeH3)F3 → Si(GeH3)F2⁻ + F (X = F)", "ωB97M-V": 4.59, "PBE0-D3(BJ)": 4.53, "r²SCAN-D4": 4.7, "B2GP-PLYP-D3(BJ)": 4.74, "CCSD(T)": 4.77}, {"member": "e⁻ + Si(GeH3)Cl3 → Si(GeH3)Cl2⁻ + Cl (X = Cl)", "ωB97M-V": 2.02, "PBE0-D3(BJ)": 2.06, "r²SCAN-D4": 2.11, "B2GP-PLYP-D3(BJ)": 2.06, "CCSD(T)": 2.03}, {"member": "e⁻ + Si(GeH3)(NMe2)3 → Si(GeH3)(NMe2)2⁻ + NMe2 (X = NMe2, dimethylamido)", "ωB97M-V": 2.6, "PBE0-D3(BJ)": 2.51, "r²SCAN-D4": 2.38, "B2GP-PLYP-D3(BJ)": 2.72}, {"member": "e⁻ + Si(GeH3)(OMe)3 → Si(GeH3)(OMe)2⁻ + OCH3 (X = OMe, methoxo)", "ωB97M-V": 3.3, "PBE0-D3(BJ)": 3.19, "r²SCAN-D4": 3.2, "B2GP-PLYP-D3(BJ)": 3.5}], "agreement": {"margin": 0.05, "all methods": {"on_each_member's_sign": {"agree": 4, "disagree": 0}, "on_each_pair's_order": {"agree": 6, "disagree": 0}}, "PBE0-D3(BJ) against ωB97M-V": {"on_each_member's_sign": {"agree": 4, "disagree": 0}, "on_each_pair's_order": {"agree": 6, "disagree": 0}, "mean_difference": -0.055, "mean_absolute_difference_as_percent_of_the_mean_size": 2.4, "mean_absolute_difference_in_changes_between_members_as_percent_of_their_mean_size": 5.7}, "r²SCAN-D4 against ωB97M-V": {"on_each_member's_sign": {"agree": 4, "disagree": 0}, "on_each_pair's_order": {"agree": 6, "disagree": 0}, "mean_difference": -0.03, "mean_absolute_difference_as_percent_of_the_mean_size": 4.2, "mean_absolute_difference_in_changes_between_members_as_percent_of_their_mean_size": 14.0}, "B2GP-PLYP-D3(BJ) against ωB97M-V": {"on_each_member's_sign": {"agree": 4, "disagree": 0}, "on_each_pair's_order": {"agree": 6, "disagree": 0}, "mean_difference": 0.128, "mean_absolute_difference_as_percent_of_the_mean_size": 4.1, "mean_absolute_difference_in_changes_between_members_as_percent_of_their_mean_size": 6.1}, "CCSD(T) against ωB97M-V": {"on_each_member's_sign": {"agree": 2, "disagree": 0}, "on_each_pair's_order": {"agree": 1, "disagree": 0}, "mean_difference": 0.095, "mean_absolute_difference_as_percent_of_the_mean_size": 2.9, "mean_absolute_difference_in_changes_between_members_as_percent_of_their_mean_size": 6.6}}}]}